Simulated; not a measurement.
{"formula": "Mn4Al13Si4", "space_group": "F-43m", "property": "surface energy and work function", "of": {"face": "(1 1 1)", "terminations": ["Mn, with 3 Al at 0.20 Å beneath it as cut", "Al, with 3 Si at 0.79 Å beneath it as cut"]}, "method": {"name": "r²SCAN on a slab", "program": "dft", "known_error": "In our r²SCAN tests on four faces of Fe and Ni, work functions were 0.25 to 1.0 eV too low, and Fe's mean surface energy matched measurement; other magnets' are untested."}, "notes": ["The slab was started in the crystal's magnetic order, and no other was tried at the face.", "The surface stress is rough: in our test on one face of a metal, it went from 0.8 to 1.9 N/m with the mesh and the thickness.", "The moments are sizes, for each element's outermost atoms, however deep those lie. Each is within a sphere whose radius is about 0.4 of its atom's shortest bond, so a change in that bond at the face changes the value by that alone.", "The cut breaks 19.9 Al–Si (2.40 to 2.75 Å), 12.0 Al–Al (2.82 to 2.84 Å), 6.0 Mn–Al (2.73 to 2.74 Å), 6.0 Mn–Mn (2.83 Å) and 6.0 Mn–Si (2.34 Å) bonds per nm², for the two new faces together.", "The slab's two sides differ, so its energy and stress are their means, and any pair of numbers is in the order of the terminations.", "The slab is bare and stoichiometric. A learned potential (PET-OMat) chose its cut and starting positions, from which r²SCAN relaxed it, with its middle held. A reconstruction may have been missed, and no other thickness was tried.", "The remaining notes are on the crystal's structure and ground state.", "r²SCAN can give a metal moments that are too large, or that the real one lacks, and can choose the wrong order."], "caution": "Some of these results are doubtful; see the notes after them.", "values": {"mean_surface_energy_J_per_m2": 1.28, "work_function_eV": [4.41, 4.16], "mean_tensile_surface_stress_averaged_over_directions_N_per_m": 1.7, "outer_atoms_move_out_from_slab_middle_A": [{"Mn": 0.15}, {"Al": -0.48}], "moment_within_spheres_of_topmost_atoms_μB": [{"Mn": 3.44}, {"Mn": {"least": 1.3, "greatest": 1.78}}], "their_moment_within_spheres_in_the_crystal_μB": [{"Mn": 1.21}, {"Mn": {"least": 1.21, "greatest": 1.58}}]}, "structure": {"cell": {"a": 10.761}, "sites": [["Mn", "16e", 0.343, 0.343, 0.343], ["Al", "4a", 0, 0, 0], ["Al", "24f", 0.3058, 0, 0], ["Al", "24g", 0.5605, 0.25, 0.25], ["Si", "16e", 0.1289, 0.1289, 0.1289]], "relaxed_in": "r²SCAN", "starting_structure": "a guess, made by putting other elements into another crystal's structure, and relaxing or resizing it with learned potentials", "slab": {"atoms": 42, "thickness_A": 12.4, "surface_cell": {"a": 7.6, "b": 7.62, "gamma": 60.1}}}, "ground_state": {"method": "r²SCAN", "program": "dft", "energy_above_hull_meV_per_atom": 48, "magnetic_order": "ferrimagnetic", "kind_of_order_is_decided_in_this_method": false}, "notes_on_the_results": {"notes": ["Another cut of this face, which the learned potential puts about as low or lower, wasn't calculated to the end or failed a check.", "The remaining notes are on the crystal's structure and ground state.", "The magnetic order is undecided, since the lowest states are too close to rank with confidence.", "In its magnetic order, a distortion strains the crystal by up to 0.3% and shifts atoms by up to 0.03 Å, which is averaged out in the structure that is given."]}, "run_times": {"this_property": ["The learned potential PET-OMat, first guess at the structure, which DFT may not use (21 atoms): 9 s on 4 vCPUs (Intel Xeon).", "The learned potential PET-OMat, screening and relaxations of candidate slabs, 4 runs: from 48 s (at most 96 atoms, 1 face) to 3.0 min (at most 96 atoms, 4 faces) on 16 vCPUs (AMD EPYC), summing to 7.8 min.", "r²SCAN relaxation in a fixed cell, 6 runs (spin-polarised, cell with vacuum): from 87 s (42 atoms, 25 k-points, 5 steps) to 7.5 min (84 atoms, 15 k-points, 6 steps) on 16 vCPUs (AMD EPYC), summing to 26 min.", "r²SCAN single point, 11 runs (spin-polarised): from 2.1 min (42 atoms, 64 k-points, cell with vacuum) to 10 min (84 atoms, 40 k-points, cell with vacuum) on 16 vCPUs (AMD EPYC), summing to 52 min.", "Together these used 23 vCPU-hours.", "These runs were for 6 cuts of its faces together."]}}